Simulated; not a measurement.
{"formula": "Li2CoSi2O6", "space_group": "Fdd2", "property": "band gap", "method": {"name": "HSE06, without phonons or spin–orbit coupling", "program": "dft", "known_error": "In our tests on 44 magnetic insulators of 3d metals, HSE06 missed the measured gap, mostly an edge of absorption, by 0.7 eV on average, and was usually too wide."}, "notes": ["Whether the gap is direct is judged in the zone of the magnetic cell, which is twice as large as the crystal's primitive cell and folds its bands.", "Excitations within a partly filled d shell can absorb light far below this gap.", "The remaining notes are on the crystal's structure and ground state.", "r²SCAN+U can choose the wrong magnetic order, or give one to a crystal that really has none."], "caution": "The crystal's structure or ground state is in some doubt; see the notes after the results.", "structure": {"cell": {"a": 7.211, "b": 19.175, "c": 7.156}, "sites": [["Li", "16b", 0.0194, 0.1668, 0], ["Co", "8a", 0, 0, 0.0025], ["Si", "16b", 0.0654, 0.3321, 0.9312], ["O", "16b", 0.0226, 0.2436, 0.3986], ["O", "16b", 0.0249, 0.0843, 0.8396], ["O", "16b", 0.1034, 0.1118, 0.48]], "relaxed_in": "r²SCAN+U (U = 2.3 eV on Co)", "starting_structure": "a calculated one from the Materials Project"}, "values": {"band_gap_eV": 5.13, "gap_type": "direct", "least_direct_gap_eV": 5.13, "sizes_of_the_largest_moments_within_atomic_spheres_μB": {"Co": 2.51}}, "ground_state": {"method": "r²SCAN+U", "program": "dft", "energy_above_hull_meV_per_atom": 11, "band_gap_eV": 4.07, "magnetic_order": "antiferromagnetic"}, "notes_on_the_results": {"notes": ["The remaining notes are on the crystal's structure and ground state.", "Learned potentials relaxed some other structures of this formula and put them higher, and DFT didn't calculate them, so one may still be lower."]}, "run_times": {"this_property": ["HSE06 single point with band energies (44 atoms, 15 k-points, bands at 7 k-points, spin-polarised): 2.4 min on 16 vCPUs (Intel Xeon)."]}}